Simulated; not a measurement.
{"material": "GaN with In on 33.3% of the cation sites, as a (0001) film at 0% biaxial strain", "wanted": "its permittivity, stiffness and piezoelectric constants", "series": ["GaN with 16 X on cation sites, in a cell of 48 formula units, as a film at 0% strain: the element X changes", "GaN with n In on cation sites, in a cell of 48 formula units, as a film at 0% strain: the number n changes", "GaN with 16 In on cation sites, in a cell of 48 formula units, as a film: the strain changes"], "method": "Plane-wave PAW DFT in our DFT code, at 0 K, in a neutral periodic cell of 48 formula units, Ga32In16N48, with a smooth cutoff centred at 570 eV (510 in HSE06). Structures were searched with the learned potential PET-MAD, and relaxed on the forces of r²SCAN+rVV10. The cations are in one fixed quasi-random arrangement. The film is a bulk cell with no surfaces, whose plane is held at this strain from the same composition's stress-free wurtzite phase (positive is tensile). Its height is free. Values in r²SCAN, PBEsol and LDA are each relaxed again in that functional, on its own lattice. Gaps are between the last filled and the first empty level on four k-points that include Γ, after a search for lower electronic states, and HSE06's are on the r²SCAN+rVV10 structures. Optical permittivities and Born charges are by perturbation theory, on k-points that our DFT code refines. The ions' harmonic response, the stiffness and the Berry phases are by finite differences on a shifted 2×2×2 k-mesh.", "definitions": "Permittivities are relative and at fixed strain, stiffnesses are at fixed field, and piezoelectric constants are the proper ones. All are those of one domain, with no part from moving walls, hopping defects or a change of phase. Axis 3 is c, from a cation to the anion that it bonds along c, and the tensors are averaged about it. d33f = e33/C33 and e31f = e31 − e33·C13/C33 are a clamped film's, kt² = e33²/(e33² + ε₀·ε33·C33), and the sound speed is the longitudinal one at open circuit. Stiffnesses are the slopes of the stress in the strained state, and C13 is that of σ3. The effective polar frequency is that at which one vibration with all the Born charges' strength would give the ions' part of the permittivity. The shifts are means along axis 3, for a field or a strain along it, and linearity is tested only there. Coordinations are Hoppe's effective ones.", "known_errors": ["Mean errors of r²SCAN+rVV10 against measurements at room temperature, with marks that were set beforehand: undoped wurtzites' stiffness, 5% on 15 values (mark 10%); undoped wurtzites' piezoelectric constants, 17% on 6 values (mark 20%); undoped wurtzites' static permittivity, 8% on 5 values (mark 15%); d33 in wurtzite alloys other than AlScN, 57% on 4 values (mark 30%), which misses; their gain in d33, 37% on 6 changes with doping (mark 50%); wurtzites' optical permittivity, 12% on 11 values (mark 10%) and 37% on 5 changes with doping (mark 50%), which misses.", "For GaN alone, the sizes were off by these amounts: static permittivity +0 to +1% (2 values); stiffness −2 to +5% (5 values); optical permittivity +1% (1 value).", "Most alloys' measured values are films' or resonators', and laboratories differ by up to about half, so that error may not all be the method's. Strained films, GaN's piezoelectric constants and hosts other than AlN, GaN and ZnO weren't checked against measurements.", "Against denser k-meshes, in three alloys, the semilocal permittivities, stiffnesses and e33 moved by 0.2% at most, and the shears' e by under 2%.", "In 8 polar cells VASP, along our DFT code's patterns of shifts, differed on average by 12.6% in the ions' part of ε33, 1.2% in e33 and 0.3% in C33.", "In 12 nitride alloys, the standard deviation between two or three quasi-random arrangements was 0 to 8% in e33, 1 to 12% in d33f and 0 to 5% in ε33."], "phases": {"wurtzite": {"static_permittivity_33": {"r²SCAN+rVV10": 11.85, "r²SCAN": 11.96, "PBEsol": 12.8, "LDA": 12.15}, "static_permittivity_11": {"r²SCAN+rVV10": 10.7, "r²SCAN": 10.77, "PBEsol": 11.55, "LDA": 11.0}, "optical_permittivity_33": {"r²SCAN+rVV10": 6.34, "r²SCAN": 6.33, "PBEsol": 7.1, "LDA": 6.76}, "optical_permittivity_11": {"r²SCAN+rVV10": 6.14, "r²SCAN": 6.14, "PBEsol": 6.88, "LDA": 6.55}, "e33_C_per_m2": {"r²SCAN+rVV10": 0.98, "r²SCAN": 0.91, "PBEsol": 0.91, "LDA": 0.98}, "e31_C_per_m2": {"r²SCAN+rVV10": -0.51, "r²SCAN": -0.48, "PBEsol": -0.49, "LDA": -0.53}, "e15_C_per_m2": {"r²SCAN+rVV10": -0.37, "r²SCAN": -0.34, "PBEsol": -0.34, "LDA": -0.37}, "d33f_pm_per_V": {"r²SCAN+rVV10": 2.99, "r²SCAN": 2.82, "PBEsol": 2.92, "LDA": 2.92}, "e31f_C_per_m2": {"r²SCAN+rVV10": -0.81, "r²SCAN": -0.75, "PBEsol": -0.77, "LDA": -0.83}, "thickness_coupling_kt2_percent": {"r²SCAN+rVV10": 2.7, "r²SCAN": 2.4, "PBEsol": 2.3, "LDA": 2.6}, "C33_GPa": {"r²SCAN+rVV10": 328, "r²SCAN": 324, "PBEsol": 313, "LDA": 335}, "C11_GPa": {"r²SCAN+rVV10": 303, "r²SCAN": 301, "PBEsol": 288, "LDA": 306}, "C12_GPa": {"r²SCAN+rVV10": 128, "r²SCAN": 123, "PBEsol": 119, "LDA": 129}, "C13_GPa": {"r²SCAN+rVV10": 100, "r²SCAN": 96, "PBEsol": 94, "LDA": 102}, "C44_GPa": {"r²SCAN+rVV10": 76, "r²SCAN": 77, "PBEsol": 73, "LDA": 76}, "sound_speed_along_c_km_per_s": {"r²SCAN+rVV10": 7.19, "r²SCAN": 7.16, "PBEsol": 7.02, "LDA": 7.18}, "gap_eV": {"r²SCAN+rVV10": 1.3, "r²SCAN": 1.3, "PBEsol": 0.91, "LDA": 1.08, "HSE06": 2.11}, "lattice_constants_A": {"r²SCAN+rVV10": [3.295, 5.349], "r²SCAN": [3.304, 5.361], "PBEsol": [3.299, 5.359], "LDA": [3.268, 5.313]}, "what_explains_them_in_r²SCAN+rVV10": {"c_over_a": 1.623, "mean_u": 0.3776, "least_and_most_buckling_of_a_column_A": [0.52, 0.75], "volume_per_cation_site_A3": 25.15, "density_g_per_cm3": 6.52, "by_element": {"Ga": {"coordination": 4.0, "bond_A": 1.96, "bader_charge_e": 1.66, "born_charge_11_33_e": [2.69, 2.82], "shift_against_N_pm_per_MV_per_cm": 0.24, "shift_against_N_pm_per_percent_of_strain": 0.75}, "In": {"coordination": 4.0, "bond_A": 2.13, "bader_charge_e": 1.56, "born_charge_11_33_e": [2.78, 2.96], "shift_against_N_pm_per_MV_per_cm": 0.31, "shift_against_N_pm_per_percent_of_strain": 1.47}, "N": {"coordination": 3.8, "bond_A": 2.0, "bader_charge_e": -1.63, "born_charge_11_33_e": [-2.72, -2.86]}}, "mean_stress_in_the_plane_GPa": 0.0, "effective_polar_frequency_11_33_per_cm": [517, 494], "ions'_part_of_the_permittivity_33": {"linear": 5.51, "between fields of ±1 MV/cm": 5.51}, "with_the_ions_clamped": {"e33_C_per_m2": -0.85, "C33_GPa": 404}, "ions'_part_of_e33_C_per_m2": {"linear": 1.83, "between strains of ±0.5%": 1.83}}}}, "changes": {"from": "GaN with In on 33.3% of the cation sites, stress-free", "the wurtzite phase's static permittivity along c": {"r²SCAN+rVV10": 0.0, "r²SCAN": -0.01, "PBEsol": 0.0, "LDA": 0.01, "methods_agree_on_the_sign": "too close to tell"}, "the wurtzite phase's e33, in C/m²": {"r²SCAN+rVV10": 0.0, "r²SCAN": 0.0, "PBEsol": -0.01, "LDA": 0.0, "methods_agree_on_the_sign": "too close to tell"}, "the wurtzite phase's d33 with its plane clamped, in pm/V": {"r²SCAN+rVV10": 0.0, "r²SCAN": 0.01, "PBEsol": -0.01, "LDA": 0.0, "methods_agree_on_the_sign": "too close to tell"}, "the wurtzite phase's thickness coupling kt², in %": {"r²SCAN+rVV10": 0.0, "r²SCAN": 0.0, "PBEsol": 0.0, "LDA": 0.0, "methods_agree_on_the_sign": "too close to tell"}, "the wurtzite phase's C33, in GPa": {"r²SCAN+rVV10": 0, "r²SCAN": 0, "PBEsol": 0, "LDA": 0, "methods_agree_on_the_sign": "too close to tell"}}, "r²SCAN+rVV10_structure_of_the_wurtzite_phase": {"cell_A": [[9.886, 0.0, 0.0], [0.0, 11.415, 0.0], [0.0, 0.0, 10.698]], "fractional_positions": {"Ga": "0.9978 0.0084 0.9976; 0.1639 0.2465 0.9994; 0.9974 0.1613 0.2478; 0.9943 0.0064 0.5001; 0.1569 0.2510 0.5005; 0.9952 0.1680 0.7493; 0.1603 0.4134 0.7508; 0.9957 0.6719 0.2585; 0.1590 0.9238 0.2519; 0.9926 0.4974 0.5079; 0.9941 0.6670 0.7447; 0.1580 0.9200 0.7505; 0.3316 0.1671 0.2556; 0.5050 0.4114 0.2510; 0.5083 0.2495 0.4933; 0.3361 0.4961 0.0016; 0.5034 0.7461 0.9960; 0.5054 0.9198 0.2548; 0.5107 0.7518 0.5047; 0.5059 0.9136 0.7462; 0.8324 0.2472 0.9943; 0.6704 0.1626 0.2563; 0.6727 0.9989 0.5003; 0.8333 0.2482 0.5029; 0.6730 0.1634 0.7425; 0.8327 0.4144 0.7473; 0.6637 0.4999 0.9963; 0.8371 0.9209 0.2565; 0.6731 0.5007 0.5041; 0.8317 0.7514 0.5039; 0.6729 0.6687 0.7474; 0.8373 0.9198 0.7437", "In": "0.1638 0.4117 0.2491; 0.9971 0.4942 0.9931; 0.1606 0.7532 0.0020; 0.1604 0.7541 0.4987; 0.3339 0.9964 0.0051; 0.5035 0.2523 0.0068; 0.3361 0.0016 0.4952; 0.3307 0.1652 0.7445; 0.5059 0.4148 0.7481; 0.3373 0.6707 0.2454; 0.3351 0.4953 0.4975; 0.3332 0.6700 0.7532; 0.6692 0.9994 0.0000; 0.8312 0.4117 0.2529; 0.8322 0.7539 0.9979; 0.6674 0.6684 0.2526", "N": "0.9968 0.0013 0.1844; 0.1638 0.2343 0.1839; 0.9951 0.1682 0.4346; 0.1494 0.4129 0.4473; 0.9988 0.0059 0.6843; 0.1506 0.2534 0.6836; 0.9987 0.1713 0.9351; 0.1786 0.4076 0.9367; 0.9972 0.5154 0.1908; 0.1536 0.7597 0.2033; 0.9845 0.6582 0.4413; 0.1503 0.9292 0.4317; 0.9973 0.4997 0.6931; 0.1517 0.7575 0.6979; 0.9972 0.6637 0.9224; 0.1525 0.9271 0.9321; 0.3346 0.0001 0.2086; 0.5028 0.2441 0.2068; 0.3311 0.1842 0.4393; 0.5186 0.4127 0.4353; 0.3328 0.9832 0.6951; 0.5141 0.2408 0.6753; 0.3252 0.1713 0.9426; 0.5001 0.4265 0.9444; 0.3456 0.4908 0.1860; 0.5049 0.7675 0.1765; 0.3482 0.6756 0.4459; 0.5167 0.9116 0.4372; 0.3201 0.4925 0.6945; 0.5146 0.7529 0.6861; 0.3404 0.6605 0.9543; 0.5017 0.9031 0.9275; 0.6698 0.0004 0.2013; 0.8327 0.2360 0.1807; 0.6721 0.1633 0.4399; 0.8321 0.4127 0.4529; 0.6697 0.9988 0.6857; 0.8339 0.2496 0.6867; 0.6750 0.1708 0.9247; 0.8175 0.4080 0.9319; 0.6569 0.4948 0.1787; 0.8435 0.7610 0.1975; 0.6701 0.6651 0.4519; 0.8358 0.9167 0.4418; 0.6807 0.5075 0.6855; 0.8340 0.7544 0.6881; 0.6592 0.6603 0.9319; 0.8469 0.9260 0.9249"}}, "run_times": ["one phase's search with PET-MAD, and its r²SCAN+rVV10 relaxations in our DFT code (96 atoms): 181 s on 4 vCPUs (AMD EPYC).", "one phase's search with PET-MAD, and its r²SCAN+rVV10 relaxations in our DFT code (96 atoms): 119 s on 8 vCPUs (AMD EPYC).", "one phase's r²SCAN+rVV10 relaxations in our DFT code as a clamped film, with starts and steps from PET-MAD (96 atoms): 387 s on 8 vCPUs (Intel Xeon).", "r²SCAN+rVV10 relaxations and responses to fields and strains, for 1 phase, in our DFT code (96 atoms): 118 s on one H100.", "the phases relaxed again in r²SCAN, in our DFT code, with steps from PET-MAD (96 atoms): 77 s on 8 vCPUs (AMD EPYC).", "r²SCAN relaxations and responses to fields and strains, for 1 phase, in our DFT code (96 atoms): 82 s on one H100.", "the phases relaxed again in PBEsol, in our DFT code, with steps from PET-MAD (96 atoms): 198 s on 8 vCPUs (Intel Xeon).", "PBEsol relaxations and responses to fields and strains, for 1 phase, in our DFT code (96 atoms): 71 s on one H100.", "the phases relaxed again in LDA, in our DFT code, with steps from PET-MAD (96 atoms): 162 s on 8 vCPUs (Intel Xeon).", "LDA relaxations and responses to fields and strains, for 1 phase, in our DFT code (96 atoms): 86 s on one H100.", "HSE06 single points in our DFT code, with a search for lower electronic states (96 atoms): 30 s on one H100."]}